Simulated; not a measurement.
{"formula": "CdSbSe2Cl", "space_group": "C2/m", "property": "refractive index and optical absorption", "method": {"name": "r²SCAN+rVV10 by independent particles, moved to HSE06's gap, without excitons, local fields, phonons or spin–orbit coupling", "program": "dft", "known_error": "In our tests on 54 crystals with direct gaps over 1.2 eV, it missed the refractive index measured below the gap by 3% on average, while Abbe numbers were about a quarter too high, and absorption near the edge was often only half the measured."}, "notes": ["If p, d or f levels of Sb form a band edge, spin–orbit coupling mixes them, which can brighten a weak or forbidden transition, though not one that parity forbids, and can shrink the spread between polarisations.", "The onsets share the error of HSE06's gap. In our tests on 150 semiconductors to which it gave 1 to 4 eV, HSE06 missed the measured gap by 0.3 eV on average, and was up to about 1 eV too narrow in ionic ones.", "Coordinates of k are in the reciprocal axes of the conventional cell.", "The remaining notes are on the crystal's structure and ground state.", "The gap in r²SCAN+rVV10 is typically 20 to 30% too narrow, by our tests."], "caution": "Some of these results are doubtful; see the notes after them.", "values": {"refractive_index_at_long_wavelengths": 2.96, "electronic_permittivity": 8.77, "refractive_index_at_589_nm": 3.46, "refractive_index_at_589_nm_by_polarisation": {"at 33° from c": 2.86, "at 30° from a": 3.64, "along b": 3.79}, "birefringence_at_long_wavelengths": 0.563, "birefringence_at_589_nm": 0.932, "abbe_number": null, "onset_of_direct_absorption_at_1_per_μm_eV": 2.35, "onset_above_band_gap_eV": 0.5, "onset_of_direct_absorption_at_10_per_μm_eV": 2.63, "direct_absorption_at_589_nm_per_μm": 0.1, "efficiency_of_an_ideal_solar_cell_0.5_μm_thick_by_direct_absorption_percent": 13.0}, "structure": {"cell": {"a": 13.297, "b": 4.001, "c": 9.854, "beta": 92.56}, "sites": [["Cd", "2a", 0, 0, 0], ["Cd", "2c", 0, 0, 0.5], ["Sb", "4i", 0.2768, 0, 0.3055], ["Se", "4i", 0.0906, 0, 0.7517], ["Se", "4i", 0.3571, 0, 0.5542], ["Cl", "4i", 0.3795, 0, 0.917]], "relaxed_in": "r²SCAN+rVV10", "starting_structure": "a calculated one, made by putting other elements into a structure from the Materials Project or the Crystallography Open Database and relaxing it with the learned potential PET-OMat"}, "ground_state": {"method": "r²SCAN+rVV10", "program": "dft", "energy_above_hull_meV_per_atom": 12, "magnetic_order": "none"}, "notes_on_the_results": {"notes": ["Every transition is moved up by 0.38 eV, which makes the least direct gap 1.85 eV, as in HSE06. That is also its band gap.", "The transition across r²SCAN+rVV10's least direct gap, at the zone-boundary point k = (1, 0, 0), is forbidden or nearly so: its Kane energy 2|p|²/m is under 0.01 eV. The first transition at that point whose mean Kane energy is 1 eV or more lies 0.62 eV higher.", "Direct absorption that is under 1 per μm, but can still matter in a thick piece, begins at the least direct gap of 1.85 eV.", "Some polarisation reaches 1 per μm at 2.28 eV, and at 2.50 eV all of them do, a spread of 0.22 eV. The first polarisation lies at 14° from a and the last at 21° from c, 85° apart.", "Up to 9 eV, the mean ε₂, smoothed by 0.1 eV, has a peak of 16 at 4.1 eV.", "Light of 589 nm lies above the direct gap, so the index there is the real part of a complex one, which we haven't tested and which can change fast with the wavelength. The mean index rises by 0.7247 from 656 to 486 nm, for an Abbe number of 3.4, which doesn't count, since the crystal absorbs at or near those wavelengths.", "Sunlight (AM1.5G) offers 18.3 mA/cm² above the band gap of 1.85 eV, of which a film 500 nm thick on a mirror, with no reflection at its front, absorbs 9.2. With only the radiative loss of a perfect absorber with that gap, a film's efficiency would be 13.0%.", "Spin–orbit coupling, which is left out, narrows the least direct gap by 0.07 eV, and may move the onsets by as much."]}, "run_times": {"this_property": ["HSE06 single point with band energies (10 atoms, 60 k-points, bands at 7 k-points): 39 s on 16 vCPUs (Intel Xeon).", "r²SCAN+rVV10 single point with independent-particle optics (10 atoms, 80 k-points, 40-point k-mesh for the optics, 122 bands, k·p interpolation between the k-points): 87 s on 4 vCPUs (Intel Xeon).", "r²SCAN+rVV10 single point with independent-particle optics (10 atoms, 80 k-points, 1 k-point for the optics, 16 empty bands): 50 s on 4 vCPUs (Intel Xeon).", "Together these used 20 vCPU-minutes."]}}